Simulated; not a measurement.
{"formula": "LiSr2PtO6", "space_group": "P2_1/c", "property": "band gap", "method": {"name": "HSE06, without phonons or spin–orbit coupling", "program": "dft", "known_error": "In our one test on a magnet of a 4d or 5d metal HSE06's gap was about 2 eV wider than the measured one, and in 44 magnetic insulators of 3d metals it missed by 0.7 eV on average."}, "notes": ["Whether the gap is direct is judged in the zone of the magnetic cell, which is twice as large as the crystal's primitive cell and folds its bands.", "HSE06 with spin–orbit coupling isn't set up here for magnets.", "Spin–orbit coupling, which is left out, may change this gap.", "The remaining notes are on the crystal's structure and ground state.", "Without a U, r²SCAN can turn an insulating oxide or halide with moments into a metal.", "The magnetic orders were compared without spin–orbit coupling, which is strong on Pt, and can change which is lowest.", "r²SCAN can give a metal moments that are too large, or that the real one lacks, and can choose the wrong order."], "caution": "Some of these results are doubtful; see the notes after them.", "structure": {"cell": {"a": 5.598, "b": 5.548, "c": 9.648, "beta": 125.42}, "sites": [["Li", "2a", 0, 0, 0], ["Sr", "4e", 0.2513, 0.0167, 0.7493], ["Pt", "2d", 0.5, 0, 0.5], ["O", "4e", 0.2124, 0.0024, 0.2587], ["O", "4e", 0.2639, 0.7215, 0.0245], ["O", "4e", 0.3041, 0.2364, 0.0234]], "relaxed_in": "r²SCAN", "starting_structure": "a calculated one from the Alexandria database"}, "values": {"band_gap_eV": 0.64, "gap_type": "direct", "least_direct_gap_eV": 0.64, "band_gap_with_spin_orbit_eV": null, "sizes_of_the_largest_moments_within_atomic_spheres_μB": {"Pt": 0.91, "O": 0.25}}, "ground_state": {"method": "r²SCAN", "program": "dft", "energy_above_hull_meV_per_atom": 54, "band_gap_eV": 0.0, "band_gap_with_spin_orbit_eV": 0.0, "magnetic_order": "antiferromagnetic"}, "notes_on_the_results": {"notes": ["HSE06 can hold up moments and open a false gap in a compound of a 4d or 5d metal that is really a metal, as many ruthenates and molybdates are.", "The structure was relaxed as a metal's, since r²SCAN leaves it no gap."]}, "run_times": {"this_property": ["HSE06 single point with band energies, 3 runs (40 atoms, 36 k-points, spin-polarised): from 4.7 min (bands at 9 k-points) to 5.9 min (bands at 7 k-points) on 32 vCPUs (Intel Xeon), summing to 16 min.", "PBEsol+U single point, 4 runs (40 atoms, 8 k-points, spin-polarised): 21 to 33 s each on 4 vCPUs (Intel Xeon), summing to 1.8 min.", "PBEsol+U search for the lowest filling of the orbitals (40 atoms, 8 k-points, spin-polarised, light settings): 24 s on 4 vCPUs (Intel Xeon).", "Together these used 8.7 vCPU-hours."]}}